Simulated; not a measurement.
{"formula": "Cs2Ca2NpS6", "space_group": "C2/m", "property": "effective masses", "method": {"name": "r²SCAN+rVV10 without spin–orbit coupling or phonons, as the bare bands' conductivity masses, averaged over each edge's carriers at 300 K", "program": "The DFT code and BoltzTraP2 26.3.1", "known_error": "We have no test on magnets or on bands as narrow as its electrons', whose masses depend strongly on the functional, and whose real carriers often hop as small polarons."}, "notes": ["A carrier's mass is the harmonic mean over directions.", "The distance to the next band is the least at one k-point, among the states within 0.1 eV of the edge.", "The masses are averaged over magnetic domains.", "The moments are held in their order, which a real crystal may have lost at 300 K. Another order, even of nearly the same energy, can halve or double a heavy mass.", "In reality an actinide's 5f bands are much changed by spin–orbit coupling and by correlation, which are left out, so the figures for any edge that is made of them are only a rough guide.", "The remaining notes are on the crystal's structure and ground state.", "A partly filled 5f shell has several states in r²SCAN, and a calculation can end in one that is up to 0.1 eV per atom above the lowest, with another gap and another ranking of the magnetic orders.", "The ground state's moments on neptunium are the spins alone, without the orbital moments that spin–orbit coupling brings. The real moments on neptunium, and their order, may be quite different, or they may vanish.", "r²SCAN puts the filled 5f levels of neptunium too high and the empty ones too low, so the real gap may be much wider than r²SCAN's.", "r²SCAN+rVV10 can choose the wrong magnetic order, or give one to a crystal that really has none."], "values": {"electron_mass_mₑ": 4.0, "electron_masses_by_direction_mₑ": {"along b": 2.1, "normal to the bc plane": 5.0, "along c": 13}, "electron_density_of_states_mass_mₑ": 4.7, "effective_density_of_conduction_states_at_300_K_per_cm3": 2.6e+20, "distance_to_the_next_conduction_band_of_its_spin_eV": 0.02, "hole_mass_mₑ": 2.7, "hole_masses_by_direction_mₑ": {"along b": 2.0, "at 9° from a": 2.4, "at 9° from the normal to the ab plane": 5.1}, "hole_density_of_states_mass_mₑ": 2.7, "effective_density_of_valence_states_at_300_K_per_cm3": 1.1e+20, "distance_to_the_next_valence_band_of_its_spin_eV": 0.06}, "structure": {"cell": {"a": 6.978, "b": 11.98, "c": 8.471, "beta": 107.06}, "sites": [["Cs", "4g", 0, 0.1743, 0], ["Ca", "4h", 0, 0.3338, 0.5], ["Np", "2c", 0, 0, 0.5], ["S", "4i", 0.2387, 0, 0.3215], ["S", "8j", 0.2157, 0.1519, 0.6797]], "relaxed_in": "r²SCAN+rVV10", "starting_structure": "a calculated one from the Alexandria database"}, "ground_state": {"method": "r²SCAN+rVV10", "program": "dft", "energy_above_hull_meV_per_atom": 90, "magnetic_order": "antiferromagnetic"}, "notes_on_the_results": {"notes": ["The magnetic cell is twice as large as the crystal's primitive cell. That folds the bands, so the next band can be the same one, brought from another wavevector."]}, "run_times": {"this_property": ["r²SCAN+rVV10 single point with band energies, 5 runs (22 atoms, 64 k-points, spin-polarised): from 99 s (bands at 46 k-points) to 12 min (bands at 289 k-points) on 16 vCPUs (Intel Xeon), summing to 27 min.", "BoltzTraP2, band interpolation and Boltzmann transport (22 atoms, 30 bands, 454 irreducible k-points): 9 s on 4 vCPUs (AMD EPYC).", "Together these used 7.2 vCPU-hours."]}}